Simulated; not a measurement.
{"formula": "MnFe3Al", "space_group": "P2_1/c", "property": "orbital make-up of the electronic states", "method": {"name": "r²SCAN, with Löwdin's projections of the states", "program": "our DFT code", "known_error": "In our tests on 61 crystals, our DFT code and VASP agreed within 0.05 eV on a centre and 1 point on a share nine times in ten, but another choice of orbitals often changes a share by 10 to 60% of itself, and typically moves a centre by 0.1 eV, or by 0.3 for an early metal's d and 0.7 for a metal's p."}, "notes": ["Our DFT code projects the states on free atoms' orbitals, made orthogonal by Löwdin's method, and our own script averages over energy, so counts and shares are approximate.", "A shell's centre is the mean energy of the middle 80% of its filled states, over all its element's atoms, and its marks are the means around their 10% and 90% points. Its count includes its share of the bonds, so a formally empty shell has one too.", "Energies are from the Fermi level, and states are counted down to −12 eV, or −17 for Al 3p. A shell may have gaps between its marks, so its centre is a mean and needn't be a level. Weight in a distant band can pull a mark far out, and the centre too.", "Densities of states are of both spins, and are converged to about 5%, except beside narrow peaks and in dips. Those at the Fermi level are averaged over about 0.1 eV, so beside a steep edge they take in its tail.", "The rest of the states lies in shells that aren't named, such as most elements' outer s, or in no orbital, as between the atoms. Most metals' empty p shells aren't projected on, so their neighbours' counts and shares take in part of that weight.", "The remaining notes are on the crystal's structure and ground state.", "r²SCAN puts the magnetic metals Cr, Fe and Co too low in energy beside many of their compounds, so one that has been made can seem unstable, most of all where that element is among its competing phases.", "r²SCAN can give a metal moments that are too large, or that the real one lacks, and can choose the wrong order."], "values": {"filled_shells": {"Mn 3d": {"electrons_per_atom": 5.8, "centre_eV": -2.23, "lower_mark_eV": -4.2, "upper_mark_eV": -0.7}, "Fe 3d": {"electrons_per_atom": 6.8, "centre_eV": -2.39, "lower_mark_eV": -4.4, "upper_mark_eV": -0.7}, "Al 3p": {"electrons_per_atom": 2.7, "centre_eV": -3.58, "lower_mark_eV": -6.5, "upper_mark_eV": -1.0}}, "states_at_the_fermi_level_per_eV_per_atom": 0.56, "mean_states_per_eV_per_atom_in_ranges_from_the_fermi_level": {"−1.5 to 0 eV": 1.19, "−0.3 to 0 eV": 0.59, "0 to 0.3 eV": 0.57, "0 to 1.5 eV": 0.56}, "shares_at_the_fermi_level_percent": {"Fe 3d": 58, "Mn 3d": 20, "Al 3p": 8, "the rest": 14}, "states_at_the_fermi_level_per_eV_per_atom_of_its_element": {"Mn 3d": 0.55, "Fe 3d": 0.54, "Al 3p": 0.23}}, "structure": {"cell": {"a": 4.804, "b": 8.342, "c": 7.146, "beta": 118.49}, "sites": [["Mn", "4e", 0.2185, 0.1269, 0.1551], ["Fe", "4e", 0.0082, 0.6251, 0.7551], ["Fe", "4e", 0.1635, 0.6215, 0.1405], ["Fe", "4e", 0.4097, 0.1124, 0.5581], ["Al", "4e", 0.3953, 0.6393, 0.5458]], "relaxed_in": "r²SCAN", "starting_structure": "a calculated one from the Alexandria database"}, "ground_state": {"method": "r²SCAN", "program": "our DFT code", "energy_above_hull_meV_per_atom": 66, "magnetic_order": "ferromagnetic"}, "notes_on_the_results": {"notes": ["Within 1.5 eV of the Fermi level the density of states, per eV and atom and averaged over about 0.1 eV, is highest (1.93) at −1.40 eV. Within 1.5 eV of the Fermi level it is lowest (0.51) at +0.60 eV."]}, "run_times": {"this_property": ["Our DFT code, r²SCAN single point with density of states (20 atoms, 240 k-points, 1,232-point k-mesh for the density of states, spin-polarised): 2.8 min on 16 vCPUs (AMD EPYC)."]}}